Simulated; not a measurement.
{"formula": "ScTe", "space_group": "P6_3/mmc", "property": "dilute substitutional solute", "of": {"solute": "Sn"}, "method": {"name": "r²SCAN+rVV10 supercell, relaxed in a fixed cell and corrected for its strain", "program": "dft", "known_error": "In pure non-magnetic metals, plain r²SCAN missed 22 measured heats of solution by 0.13 eV on average and up to 0.5, 32 changes of volume by 0.6 Å³ and up to 3.8, with transition metals' the worst, and 18 bindings with a vacancy by 0.07 eV and up to 0.2, and all three heats at saturation were 0.3 to 0.7 eV too high; no compound was checked."}, "notes": ["One atom of Sn took the place of one of Te or Sc in a supercell of 48 atoms that repeats every 10.7 Å, and the atoms were relaxed in the fixed cell. Each of two unlike sites was calculated.", "No site between the atoms was calculated. Each relaxation kept its starting symmetry, so a lower form with less would have been missed. Zero-point motion and the entropy of vibrations are left out.", "The values leave out spin–orbit coupling."], "values": {"replaces": "Te", "heat_of_solution_from_its_element_eV": -1.55, "chemical_potential_of_the_replaced_atom_for_that_heat_from_its_element_eV": -2.6, "heat_of_solution_at_saturation_eV": 0.11, "change_of_volume_Å3_per_solute_atom": 2.3}, "structure": {"cell": {"a": 4.116, "c": 6.902}, "sites": [["Sc", "2a", 0, 0, 0], ["Te", "2c", "1/3", "2/3", 0.25]], "relaxed_in": "r²SCAN+rVV10", "starting_structure": "a calculated one from the Materials Project"}, "ground_state": {"method": "r²SCAN+rVV10", "program": "dft", "energy_above_hull_meV_per_atom": 0, "magnetic_order": "none"}, "notes_on_the_results": {"notes": ["Its heat of solution on Te is −1.55 eV, counted from grey Sn (space group Fd-3m), so dissolving it gives off heat. That is for the growth of the host that favours the solute most, with a chemical potential, counted from the element at 0 K, of −2.60 eV for Te, in equilibrium with solid Sc₃Te₂ from Alexandria. It would be 2.63 eV on Sc, in the growth that favours each. So those differences aren't site preferences. In a growth in which the host is poorest in Te, the Sn prefers the site of Te to that of Sc by 4.51 eV. In a growth in which the host is poorest in Sc, the Sn prefers the site of Te to that of Sc by 3.86 eV. At saturation the heat on Te is 0.11 eV, with chemical potentials, counted from the elements at 0 K, of −1.33 eV for Sn and −2.27 eV for Te, in equilibrium with solid Sc₇Te₈ from our own calculations and solid Sc₅Sn₃ from the Materials Project. That heat depends on how stable solid Sc₇Te₈ really is, for which only a predicted structure was used. The higher that is, the less dissolves. r²SCAN+rVV10 puts grey tin about 0.1 eV too low beside the metal, which raises a heat that is counted from it.", "Relaxing moves the nearest atoms: 6 Sc by 0.05 Å inwards on average. By the cell's stress and the host's bulk modulus, each atom of Sn would swell the crystal by 2.3 Å³, or 9% of a mean atom's volume. No moment was put on the solute.", "The remaining notes are on the crystal's structure and ground state.", "Another structure of this formula, a measured one (COD 2018282) in space group P6_3/mmc too but with its atoms arranged differently, lies 17 meV per atom above the crystal."]}, "run_times": {"this_property": ["Choice of a supercell: 3 s on 16 vCPUs (AMD EPYC).", "r²SCAN+rVV10 single point, 7 runs: from 20 s (4 atoms, 1,344 k-points) to 2.1 min (48 atoms, 112 k-points) on 16 vCPUs (AMD EPYC), summing to 6.0 min.", "r²SCAN+rVV10 relaxation in a fixed cell, 4 runs (48 atoms, 3×3×3 k-mesh): from 33 s (5 steps) to 67 s (3 steps) on 16 vCPUs (AMD EPYC), summing to 3.1 min.", "Together these used 2.4 vCPU-hours.", "Its runs, timed or not, include those on the perfect crystal, but not any shared ones behind its elements' energies and its competing phases."]}}